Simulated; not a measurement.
{"formula": "NbCr2B4", "space_group": "Immm", "property": "optical response and colour of a metal", "method": {"name": "r²SCAN", "program": "dft", "known_error": "In our tests on 21 metals, its reflectance near 633 nm missed the measured one by 4 percentage points in the median, but by 19 to 28 in copper, TiN and AuAl₂, and in an earlier test by 38 in VN."}, "notes": ["The spectrum is that of independent particles, without local fields or spin–orbit coupling. The free electrons' damping isn't calculated, but taken as 0.1 eV. The transitions between bands are smeared by 0.1 eV, and their lifetimes, which would smooth peaks and dips, are left out.", "A reflectance is a flat surface's at normal incidence, and the colour is that of its mirror reflection in daylight. They and ε are means over polarisations. The film is free-standing and has that mean ε, and the sunlight is AM1.5G. The sphere is far smaller than the wavelength, and a value for a range is a mean over photon energy.", "These are the figures of the magnetic order that is given, and can change much with that order. The plasma energy and colour can be far off if the moments are false. Its magnetic order, with its orbitals, has less symmetry than the structure, and so adds to any difference between polarisations. Domains, or warmth, would average that part out.", "The lowest plasmon is taken as the first energy at which ε₁ rises through zero with an ε₂ under 2, or under 5 if that zero is sharp. The strongest peak of energy loss can lie far higher. Over 8 eV ε₁ often grazes zero, so the plasmon can be many eV wide, and another zero could have counted. Its energy hasn't been tested against measurement.", "The remaining notes are on the crystal's structure and ground state.", "r²SCAN puts the magnetic metals Cr, Fe and Co too low in energy beside many of their compounds, so one that has been made can seem unstable, most of all where that element is among its competing phases.", "r²SCAN can give a metal moments that are too large, or that the real one lacks, and can choose the wrong order."], "caution": "The crystal's structure or ground state is in some doubt; see the notes after the results.", "structure": {"cell": {"a": 3.019, "b": 3.167, "c": 13.182}, "sites": [["Nb", "2a", 0, 0, 0], ["Cr", "4j", 0.5, 0, 0.187], ["B", "4i", 0, 0, 0.4292], ["B", "4j", 0.5, 0, 0.3572]], "relaxed_in": "r²SCAN", "starting_structure": "a calculated one from the Alexandria database"}, "values": {"unscreened_plasma_energy_of_free_electrons_eV": 3.59, "polarisation_of_plasmon_and_onset": "along b", "lowest_plasmon_eV": 23.04, "interband_onset_eV": null, "reflectance_percent": {"450 nm": 46, "550 nm": 53, "633 nm": 54, "650 nm": 55}, "permittivity_at_633_nm": {"ε1": 0.02, "ε2": 21}, "interband_ε2": {"0.5 eV": 57, "0.75 eV": 48, "1 eV": 43, "1.25 eV": 36, "1.5 eV": 30, "2 eV": 21, "3 eV": 14, "5 eV": 12}, "colour_CIELAB": {"L*": 78, "a*": -1, "b*": 6, "C*": 6}, "sunlight_absorbed_by_an_opaque_piece_percent": 43, "daylight_through_a_10_nm_film_percent": 23, "width_of_hyperbolic_range_eV": null, "absorption_of_a_small_sphere_in_water_um2_per_um3": {"400 to 700 nm": 14, "700 to 1350 nm": 4.3}, "mean_interband_ε2_from_800_to_2500_nm": 42}, "ground_state": {"method": "r²SCAN", "program": "dft", "energy_above_hull_meV_per_atom": 14, "magnetic_order": "antiferromagnetic"}, "notes_on_the_results": {"notes": ["The free electrons' plasma energy is 3.59 eV (3.7 along a, 4.4 along b and 2.4 along c). The plasmon is given for light polarised along b, where the crystal conducts best. That polarisation's ε₁ first rises through zero at 1.94 eV, but with an ε₂ of 19 that is too damped to count as a plasmon. The lowest zero that is sharp, or has little loss, is the plasmon at 23.04 eV.", "For light polarised along b, the ε₂ of the transitions between bands is already over 1 at 0.3 eV, the lowest energy that is looked at, so no onset is given. A clear window, in which it stays under 1 just above the plasmon, is looked for only where the plasmon lies under 5 eV.", "At 633 nm, by axis, ε is −1.7 + 23i along a, 0.23 + 19i along b and 1.5 + 22i along c. Depending on the polarisation, the reflectance runs from 52 to 58%, a contrast of 6 points.", "The absorption of a small sphere of it in water has no strong, clear peak between 0.5 and 5 eV, but rises to 39 μm² per μm³ by 5 eV. The sphere's plasmon needs ε₁ near −3.5 and a small ε₂.", "From 5.25 eV to 7.20 eV, ε₁ is negative for one polarisation and positive for another, and that is the widest of several such stretches. But to count as hyperbolic it has to be larger in size than ε₂ in both, and no such range is 0.05 eV wide. Within that stretch it comes nearest at 5.46 eV, where ε is 1.4 + 10i along a, −1.8 + 13i along b and 0.62 + 10i along c.", "The order of its spins splits polarisations that the structure makes alike, so its contrast between polarisations and any hyperbolic range may owe something to that order, and aren't given as values.", "The remaining notes are on the crystal's structure and ground state.", "In its magnetic order, a distortion strains the crystal by up to 0.3%, which is averaged out in the structure that is given."]}, "run_times": {"this_property": ["r²SCAN single point with independent-particle optics (14 atoms, 800 k-points, 129 bands, k·p interpolation between the k-points, spin-polarised): 1.8 min on 16 vCPUs (AMD EPYC)."]}}